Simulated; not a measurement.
{"formula": "Sc10In3Bi3", "space_group": "P-62m", "property": "electric field gradients and quadrupole couplings", "method": {"name": "r²SCAN", "program": "dft", "known_error": "In our tests on 74 crystals, none a known magnet or with a U, 83 quadrupole couplings lay typically 10% from the measured ones, but small ones can be far off, and in four salts with nearly degenerate d orbitals Fe's Mössbauer splittings were mostly 1.6 to 3 times too large."}, "notes": ["The gradients are for atoms at rest. Vzz is the tensor's principal value of largest size. A coupling is the size of eQVzz/h, for the isotope's tabulated quadrupole moment Q (Stone, IAEA, INDC(NDS)-0833, 2021, and for Bi arXiv:2503.19488). A site's number counts its element's sites in the structure's order. The gradients are calculated with harder PAW data than usual, which can change the gradients at elements other than Bi by about a tenth.", "Spin–orbit coupling is left out, which can move the gradients at and beside In and Bi. In our tests it moved some heavy elements' by next to nothing, and Bi's in Bi₂Se₃ by over half.", "The gradients are those of the magnetic state, whose order, uneven filling of the orbitals or slight distortion can give a site a gradient or an asymmetry that the structure's symmetry forbids. Where it makes a site's atoms differ, the largest is given. An NQR line leaves out the hyperfine field of that order, which would split it."], "caution": "Some of these results are doubtful; see the notes after them.", "structure": {"cell": {"a": 8.503, "c": 6.156}, "sites": [["Sc", "3f", 0.2362, 0, 0], ["Sc", "3g", 0.7661, 0, 0.5], ["Sc", "4h", "1/3", "2/3", 0.2417], ["In", "3f", 0.608, 0, 0], ["Bi", "3g", 0.3957, 0, 0.5]], "relaxed_in": "r²SCAN", "starting_structure": "a guess, made by putting other elements into another crystal's structure, and relaxing or resizing it with learned potentials"}, "values": {"sites": {"Sc1": {"Vzz_1e21_V_per_m2": -3.3, "asymmetry": 0.78, "isotope": "45Sc", "quadrupole_coupling_size_MHz": 17.6, "highest_NQR_line_MHz": 3.52}, "Sc2": {"Vzz_1e21_V_per_m2": 0.47, "asymmetry": 0.19, "isotope": "45Sc", "quadrupole_coupling_size_MHz": 2.49, "highest_NQR_line_MHz": 0.532}, "Sc3": {"Vzz_1e21_V_per_m2": -0.88, "asymmetry": 0.0, "isotope": "45Sc", "quadrupole_coupling_size_MHz": 4.66, "highest_NQR_line_MHz": 0.998}, "In": {"Vzz_1e21_V_per_m2": 11.5, "asymmetry": 0.35, "isotope": "115In", "quadrupole_coupling_size_MHz": 215, "highest_NQR_line_MHz": 35.5}, "Bi": {"Vzz_1e21_V_per_m2": 24.6, "asymmetry": 0.05, "Vzz_axis": "along c", "isotope": "209Bi", "quadrupole_coupling_size_MHz": 251, "highest_NQR_line_MHz": 41.8}}}, "ground_state": {"method": "r²SCAN", "program": "dft", "energy_above_hull_meV_per_atom": 1, "magnetic_order": "ferromagnetic", "kind_of_order_is_decided_in_this_method": false}, "notes_on_the_results": {"notes": ["By Löwdin's projections, Bi's p orbital along the axis of Vzz holds 1.25 electrons, and the two across it 1.35 each on average. These counts move charge from anions to cations, so they compare only between sites with like neighbours, and to about 0.03 electron. In our tests an imbalance of under 0.2 electron followed the gradient poorly.", "At Sc1, Sc2, Sc3 and In, a coarser mesh of k-points may change the gradient by up to a quarter, or by 0.04 × 10²¹ V/m² where it is small.", "The remaining notes are on the crystal's structure and ground state.", "The magnetic order is undecided, since the lowest states are too close to rank with confidence. DFT often gives a metal weak moments that the real one lacks, so this one's may not be real."]}, "run_times": {"this_property": ["r²SCAN single point with electric field gradients, 2 runs (16 atoms, spin-polarised, 800 eV cutoff): 3.0 min (288 k-points) and 4.7 min (704 k-points) on 16 vCPUs (AMD EPYC).", "r²SCAN single point (16 atoms, 288 k-points, spin-polarised): 92 s on 16 vCPUs (AMD EPYC).", "Together these used 2.4 vCPU-hours."]}}